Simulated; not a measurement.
{"formula": "Li4Sc3InS8", "space_group": "R-3m", "property": "orbital make-up of the electronic states", "method": {"name": "r²SCAN, with Löwdin's projections of the states", "program": "our DFT code", "known_error": "In our tests on 61 crystals, our DFT code and VASP agreed within 0.05 eV on a centre and 1 point on a share nine times in ten, but another choice of orbitals often changes a share by 10 to 60% of itself, and typically moves a centre by 0.1 eV, or by 0.3 for an early metal's d and 0.7 for a metal's p."}, "notes": ["Our DFT code projects the states on free atoms' orbitals, made orthogonal by Löwdin's method, and our own script averages over energy, so counts and shares are approximate.", "A shell's centre is the mean energy of the middle 80% of its filled states, over all its element's atoms, and its marks are the means around their 10% and 90% points. Its count includes its share of the bonds, so a formally empty shell has one too.", "Energies are from the valence-band top, and states are counted down to −17 eV. A shell may have gaps between its marks, so its centre is a mean and needn't be a level. Weight in a distant band can pull a mark far out, and the centre too.", "The shares of the highest filled and the lowest empty state are means over any states that are degenerate with them. Those within 0.3 eV can differ, since a flatter band nearby can outweigh that state.", "The rest of the states lies in shells that aren't named, such as most elements' outer s, or in no orbital, as between the atoms. Most metals' empty p shells aren't projected on, so their neighbours' counts and shares take in part of that weight.", "The d shell of Sc is wide enough to take in part of the neighbours' states, so its weight in the filled states can be too high.", "These states are calculated without spin–orbit coupling, which would split In 5p.", "The remaining notes are on the crystal's structure and ground state.", "The gap in r²SCAN is typically 20 to 30% too narrow, by our tests."], "structure": {"cell": {"a": 7.413, "c": 18.333}, "sites": [["Li", "3a", 0, 0, 0], ["Li", "9e", 0.5, 0, 0], ["Sc", "9d", 0.5, 0, 0.5], ["In", "3b", 0, 0, 0.5], ["S", "6c", 0, 0, 0.2459], ["S", "18h", 0.1649, 0.8351, 0.086]], "relaxed_in": "r²SCAN", "starting_structure": "a calculated one from the Alexandria database"}, "values": {"filled_shells": {"Sc 3d": {"electrons_per_atom": 1.6, "centre_eV": null, "lower_mark_eV": null, "upper_mark_eV": -1.1}, "In 5s": {"electrons_per_atom": 0.9, "centre_eV": -6.25, "lower_mark_eV": -12.5, "upper_mark_eV": -4.2}, "In 5p": {"electrons_per_atom": 1.6, "centre_eV": null, "lower_mark_eV": null, "upper_mark_eV": -1.9}, "S 3p": {"electrons_per_atom": 5.0, "centre_eV": -1.96, "lower_mark_eV": -3.6, "upper_mark_eV": -0.6}}, "shares_within_0.3_eV_of_the_valence_band_top_percent": {"S 3p": 96, "Sc 3d": 2, "the rest": 2}, "shares_within_0.3_eV_of_the_conduction_band_bottom_percent": {"Sc 3d": 45, "In 5s": 35, "S 3p": 9, "the rest": 11}, "shares_of_the_highest_filled_state_percent": {"S 3p": 98, "the rest": 1}, "shares_of_the_lowest_empty_state_percent": {"Sc 3d": 39, "In 5s": 39, "S 3p": 7, "the rest": 15}}, "ground_state": {"method": "r²SCAN", "program": "our DFT code", "energy_above_hull_meV_per_atom": 24, "magnetic_order": "none"}, "notes_on_the_results": {"notes": ["Part of Sc 3d lies far down, among the s bands, which pull its lower mark down to −9.1 eV, and can pull its centre too, which comes out at −2.60 eV, so neither is given as a value.", "Part of In 5p lies far down, among the s bands, which pull its lower mark down to −12.0 eV, and can pull its centre too, which comes out at −6.35 eV, so neither is given as a value."]}, "run_times": {"this_property": ["Our DFT code, r²SCAN single point with density of states (16 atoms, 4×4×4 k-mesh, 9×9×9 k-mesh for the density of states): 13 s on 16 vCPUs (Intel Xeon)."]}}